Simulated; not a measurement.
{"material": "amorphous Si₆₂B₂₆Mg₁₂ oxynitride with 59% N", "family": "silicate glasses and oxynitrides", "design": {"base": "Si", "second": "B", "second_percent": 26, "third": "Mg", "third_percent": 12, "fourth": null, "fourth_percent": 0, "nitrogen": 59}, "nominal_atomic_percent": {"B": 11.06, "Mg": 5.1, "N": 33.91, "O": 23.56, "Si": 26.37}, "method": "One cell of this glass, which learned potentials quenched from the melt and DFT then relaxed. One cell's values scatter about the glass's. Springs kept the hot anions from pairing. So fast a quench leaves more disorder than a real glass has, and the composition may really crystallise or unmix. VASP then calculated the cells in r²SCAN+rVV10 at one k-point, without spin. A cell counts as relaxed if no force is over 0.15 eV/Å. A learned potential proposes how the ions follow a strain or a field, and directions in which it slides are pinned. That can leave one cell's modulus a fifth too high. The moduli are Voigt's averages, an upper bound. Neighbours are counted within 1.32 times the cation's usual distance to its three nearest anions, and their means are over the cations. The mean bond length averages each kind of bond's median. The formation energy is from the elements' crystals and molecules, whose runs had their own cutoff and k-meshes, with no correction. The electrons' responses are plain r²SCAN's. The spectrum is of independent electrons on a finer mesh, with the empty bands raised by HSE06's shift. Tauc's line is fitted where α is 30,000 to 200,000 per cm, and no gap is given where it ends well below the cells' lowest transitions. The index is at 633 nm, from ε∞ in a finite field, with that spectrum's dispersion.", "check_against_measurements": {"summary": "Against measurements on dense films and bulk glasses of oxides and oxynitrides, this method's mean error, and its root-mean-square error in a change, were: density 1% low and 5% (45 cases); Young's modulus 18% low and 21% (29 cases); index 1% high and 3% (34 cases); dielectric constant κ 3% low and 37% (76 cases); Tauc gap 13% low and 23% (31 cases, and 1 with no value). Over amorphous materials of all sorts, they were 1% high and 2% for 50 bond lengths, and 1% high and 13% for 53 coordination numbers. No formation energy or thermal conductivity was compared.", "properties": {"density": {"bar": "met", "least_change_taken_as_resolved": "12%"}, "Young's modulus": {"bar": "missed, with an error in a change of 21% (23% among films), against a bar of 11% and 64% for predicting no change", "least_change_taken_as_resolved": "26%"}, "refractive index": {"bar": "missed, with an error in a change of 4.1% among films, against a bar of 3.5% and 19% for predicting no change", "least_change_taken_as_resolved": "7%"}, "dielectric constant κ": {"bar": "missed, with an error in a change of 37% (45% among films), against a bar of 15% and 90% for predicting no change", "least_change_taken_as_resolved": "45%"}, "Tauc gap": {"bar": "missed, with an error in a change of 23%, against a bar of 9% and 39% for predicting no change", "least_change_taken_as_resolved": "26%"}, "mean bond length": {"bar": "missed, with an error in a change of 2.7% among films, against a bar of 2% and 22% for predicting no change", "least_change_taken_as_resolved": "4%"}, "mean coordination number": {"bar": "missed, with an error in a change of 13% (15% among films), against a bar of 10% and 69% for predicting no change", "least_change_taken_as_resolved": "17%"}}}, "atoms_in_the_cell": {"B": 11, "Mg": 5, "N": 35, "O": 23, "Si": 27}, "density_g_per_cm3": 2.679, "youngs_modulus_gpa": 151.042, "mean_coordination": 3.744, "mean_bond_length_angstrom": 1.692, "formation_energy_ev_per_atom": -1.664, "static_dielectric_constant": 7.072, "refractive_index": 1.836, "tauc_gap_ev": 4.151, "bulk_modulus_gpa": 117.462, "shear_modulus_gpa": 58.74, "electronic_dielectric_constant": 3.286, "hse06_gap_between_levels_at_gamma_ev": 3.905, "failures": [], "structure_from_the_learned_potential": {"cubic_cell_side_angstrom": 10.472, "positions_angstrom": {"B": [[9.785, 8.002, 10.358], [5.243, 1.273, 6.046], [9.243, 2.832, 0.527], [7.46, 8.785, 0.467], [0.307, 0.931, 0.168], [4.993, 10.28, 4.214], [0.65, 6.78, 1.675], [5.798, 7.071, 1.791], [6.944, 3.718, 4.888], [7.16, 4.133, 0.128], [1.758, 7.407, 3.7]], "Mg": [[7.75, 6.937, 9.214], [2.757, 1.429, 9.56], [3.218, 6.481, 7.168], [5.967, 1.228, 0.372], [2.222, 10.024, 5.634]], "N": [[9.494, 0.753, 5.006], [1.843, 6.607, 0.912], [3.175, 7.519, 8.963], [9.551, 2.997, 3.121], [1.822, 8.129, 4.951], [5.743, 4.175, 10.432], [5.327, 1.221, 4.586], [3.062, 3.823, 5.287], [5.845, 4.563, 5.387], [3.733, 4.744, 2.307], [4.079, 4.643, 7.858], [1.078, 6.186, 6.66], [8.479, 8.967, 3.069], [4.368, 6.812, 5.505], [9.893, 7.258, 1.11], [0.65, 6.685, 3.158], [1.115, 0.228, 9.695], [4.665, 7.102, 0.896], [0.264, 3.268, 6.169], [8.555, 5.869, 2.925], [9.401, 1.508, 10.398], [5.841, 6.508, 8.882], [8.575, 8.724, 10.155], [9.646, 7.903, 5.217], [8.773, 2.34, 7.894], [7.986, 2.809, 5.346], [7.059, 7.537, 1.198], [3.049, 7.403, 3.12], [7.984, 3.416, 1.05], [4.985, 2.224, 1.859], [7.451, 1.119, 2.984], [3.972, 9.606, 4.846], [0.399, 7.971, 9.412], [6.844, 3.648, 3.429], [3.169, 3.319, 10.335]], "O": [[7.046, 0.677, 9.095], [6.872, 9.973, 0.975], [0.821, 1.264, 1.451], [1.007, 9.106, 7.116], [8.438, 7.537, 7.605], [4.596, 0.906, 9.417], [10.422, 3.546, 0.82], [2.184, 2.906, 7.921], [9.485, 10.283, 8.155], [7.694, 9.364, 5.705], [4.863, 2.399, 6.704], [5.491, 9.004, 9.166], [5.505, 0.196, 6.913], [1.678, 5.321, 9.092], [9.235, 4.955, 7.582], [5.714, 9.608, 3.219], [1.727, 3.105, 3.076], [8.031, 4.745, 9.649], [7.13, 6.837, 5.291], [6.601, 4.015, 7.859], [2.08, 1.308, 5.861], [5.76, 6.555, 3.097], [9.575, 5.24, 5.131]], "Si": [[8.269, 4.131, 2.612], [8.964, 9.553, 4.688], [3.339, 6.449, 1.771], [0.417, 9.542, 8.649], [4.542, 3.928, 6.297], [0.462, 2.706, 2.143], [4.736, 7.555, 9.584], [8.175, 3.938, 8.185], [5.543, 4.904, 8.789], [5.998, 2.115, 3.195], [1.877, 2.772, 6.277], [5.733, 6.205, 4.752], [3.613, 8.011, 4.628], [1.785, 6.908, 9.667], [8.033, 7.823, 6.156], [9.334, 2.215, 6.26], [7.155, 9.983, 2.612], [2.743, 4.104, 8.924], [9.721, 6.397, 4.078], [4.387, 3.58, 1.003], [10.421, 4.957, 6.484], [8.657, 0.97, 8.92], [8.616, 1.861, 3.978], [5.591, 0.018, 8.521], [0.704, 7.731, 6.171], [8.491, 7.372, 2.09], [2.967, 3.949, 3.592]]}}, "structure_relaxed_by_dft": {"cubic_cell_side_angstrom": 10.479, "positions_angstrom": {"B": [[9.79, 8.014, 10.366], [5.244, 1.28, 6.052], [9.258, 2.861, 0.522], [7.457, 8.795, 0.45], [0.312, 0.947, 0.164], [4.987, 10.295, 4.23], [0.652, 6.794, 1.673], [5.806, 7.085, 1.78], [6.953, 3.715, 4.9], [7.161, 4.149, 0.127], [1.764, 7.401, 3.697]], "Mg": [[7.762, 6.932, 9.229], [2.753, 1.435, 9.572], [3.232, 6.484, 7.18], [5.935, 1.193, 0.381], [2.218, 10.004, 5.659]], "N": [[9.48, 0.74, 5.019], [1.849, 6.634, 0.91], [3.179, 7.532, 8.962], [9.558, 2.99, 3.109], [1.825, 8.12, 4.957], [5.745, 4.196, 10.439], [5.324, 1.223, 4.598], [3.054, 3.826, 5.307], [5.834, 4.552, 5.373], [3.733, 4.764, 2.294], [4.08, 4.655, 7.869], [1.084, 6.169, 6.667], [8.471, 8.977, 3.088], [4.372, 6.805, 5.504], [9.902, 7.28, 1.12], [0.661, 6.673, 3.154], [1.109, 0.229, 9.698], [4.67, 7.122, 0.885], [0.267, 3.241, 6.192], [8.564, 5.879, 2.928], [9.413, 1.53, 10.408], [5.848, 6.528, 8.878], [8.587, 8.749, 10.154], [9.654, 7.881, 5.218], [8.752, 2.343, 7.909], [7.992, 2.799, 5.354], [7.066, 7.546, 1.194], [3.054, 7.418, 3.117], [7.993, 3.442, 1.042], [4.982, 2.232, 1.857], [7.446, 1.116, 2.994], [3.986, 9.606, 4.876], [0.399, 7.976, 9.411], [6.864, 3.641, 3.438], [3.18, 3.327, 10.339]], "O": [[7.041, 0.691, 9.125], [6.875, 9.983, 0.983], [0.837, 1.281, 1.45], [0.998, 9.1, 7.122], [8.471, 7.509, 7.616], [4.583, 0.891, 9.427], [10.442, 3.574, 0.828], [2.193, 2.905, 7.934], [9.489, 10.31, 8.153], [7.704, 9.341, 5.733], [4.864, 2.404, 6.715], [5.523, 9.013, 9.179], [5.518, 0.205, 6.926], [1.685, 5.331, 9.104], [9.217, 4.949, 7.535], [5.695, 9.629, 3.216], [1.735, 3.147, 3.061], [8.031, 4.755, 9.634], [7.149, 6.806, 5.294], [6.594, 4.037, 7.848], [2.09, 1.284, 5.895], [5.761, 6.579, 3.098], [9.636, 5.197, 5.095]], "Si": [[8.281, 4.138, 2.612], [8.963, 9.551, 4.699], [3.347, 6.465, 1.764], [0.402, 9.548, 8.66], [4.542, 3.936, 6.309], [0.471, 2.726, 2.145], [4.742, 7.572, 9.584], [8.17, 3.945, 8.176], [5.547, 4.921, 8.795], [5.996, 2.121, 3.198], [1.882, 2.758, 6.288], [5.735, 6.199, 4.744], [3.625, 8.014, 4.627], [1.784, 6.921, 9.672], [8.047, 7.793, 6.167], [9.329, 2.198, 6.28], [7.148, 9.989, 2.62], [2.747, 4.108, 8.934], [9.741, 6.383, 4.078], [4.39, 3.595, 1.004], [10.439, 4.933, 6.479], [8.66, 0.983, 8.943], [8.618, 1.863, 3.974], [5.601, 0.023, 8.531], [0.707, 7.718, 6.181], [8.498, 7.396, 2.098], [2.98, 3.975, 3.601]]}}, "run_times": ["melt and quench on the learned potential PET-MAD-S 1.6 (with VASP's single points, to correct its pressure), 6 runs (96 to 101 atoms): 4,671 to 5,143 s each on 4 vCPUs (AMD EPYC).", "r²SCAN+rVV10 relaxation in VASP, 6 runs (96 to 101 atoms): 159 to 452 s each on 16 vCPUs (AMD EPYC).", "r²SCAN response to a field in VASP, 4 runs (96 to 101 atoms): 905 to 2,482 s each on 16 vCPUs (AMD EPYC).", "r²SCAN+rVV10 force constants in VASP, 4 runs (96 to 101 atoms): 343 to 544 s each on 16 vCPUs (AMD EPYC).", "r²SCAN+rVV10 elastic constants in VASP, 6 runs (96 to 101 atoms): 738 to 2,128 s each on 16 vCPUs (AMD EPYC).", "HSE06 levels in VASP, 4 runs (96 to 101 atoms): 66 to 143 s each on 16 vCPUs (AMD EPYC).", "r²SCAN optical spectrum in VASP, 4 runs (96 to 101 atoms): 447 to 1,012 s each on 16 vCPUs (AMD EPYC)."]}